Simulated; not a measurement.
{"formula": "Na9Sn4", "space_group": "P6_3/mmc", "property": "optical response and colour of a metal", "method": {"name": "r²SCAN", "program": "dft", "known_error": "In our tests on 21 metals, its reflectance near 633 nm missed the measured one by 4 percentage points in the median, but by 19 to 28 in copper, TiN and AuAl₂, and in an earlier test by 38 in VN."}, "notes": ["The spectrum is that of independent particles, without local fields or spin–orbit coupling. The free electrons' damping isn't calculated, but taken as 0.1 eV. The transitions between bands are smeared by 0.1 eV, and their lifetimes, which would smooth peaks and dips, are left out.", "A reflectance is a flat surface's at normal incidence, and the colour is that of its mirror reflection in daylight. They and ε are means over polarisations. The film is free-standing and has that mean ε, and the sunlight is AM1.5G. The sphere is far smaller than the wavelength, and a value for a range is a mean over photon energy.", "The lowest plasmon is taken as the first energy at which ε₁ rises through zero with an ε₂ under 2, or under 5 if that zero is sharp. The strongest peak of energy loss can lie far higher. Over 8 eV ε₁ often grazes zero, so the plasmon can be many eV wide, and another zero could have counted. Its energy hasn't been tested against measurement."], "values": {"unscreened_plasma_energy_of_free_electrons_eV": 2.77, "least_unscreened_plasma_energy_over_polarisations_eV": 1.58, "polarisation_of_plasmon_and_onset": "across c", "lowest_plasmon_eV": 9.77, "interband_onset_eV": null, "reflectance_percent": {"450 nm": 54, "550 nm": 39, "633 nm": 34, "650 nm": 33}, "permittivity_at_633_nm": {"ε1": 8.0, "ε2": 11}, "interband_ε2": {"0.5 eV": 11, "0.75 eV": 14, "1 eV": 9.8, "1.25 eV": 11, "1.5 eV": 9.8, "2 eV": 12, "3 eV": 15, "5 eV": 3.1}, "colour_CIELAB": {"L*": 69, "a*": 1, "b*": -15, "C*": 15}, "sunlight_absorbed_by_an_opaque_piece_percent": 56, "daylight_through_a_10_nm_film_percent": 31, "width_of_hyperbolic_range_eV": 0.01, "absorption_of_a_small_sphere_in_water_um2_per_um3": {"400 to 700 nm": 10, "700 to 1350 nm": 12}, "mean_interband_ε2_from_800_to_2500_nm": 11}, "structure": {"cell": {"a": 5.392, "c": 28.832}, "sites": [["Na", "2c", "1/3", "2/3", 0.25], ["Na", "4e", 0, 0, 0.1799], ["Na", "4f", "1/3", "2/3", 0.0179], ["Na", "4f", "1/3", "2/3", 0.1337], ["Na", "4f", "1/3", "2/3", 0.5927], ["Sn", "4e", 0, 0, 0.0513], ["Sn", "4f", "1/3", "2/3", 0.7013]], "relaxed_in": "r²SCAN", "starting_structure": "a calculated one from the Materials Project"}, "ground_state": {"method": "r²SCAN", "program": "dft", "energy_above_hull_meV_per_atom": 0, "magnetic_order": "none"}, "notes_on_the_results": {"notes": ["The free electrons' plasma energy is 2.77 eV (3.2 across c and 1.6 along c). The plasmon is given for light polarised across c, where the crystal conducts best. That polarisation's ε₁ first rises through zero at 1.44 eV, but with an ε₂ of 3.8 that is too damped to count as a plasmon. With such a loss a zero counts only if its width is under a fifth of its energy, and this one's width is 0.57 eV. The lowest zero that is sharp, or has little loss, is the plasmon at 9.77 eV.", "Up to 8 eV, the mean ε₂ of the transitions between bands has a local peak of 19 at 2.8 eV. For light polarised across c, the ε₂ of the transitions between bands is already over 1 at 0.3 eV, the lowest energy that is looked at, so no onset is given. A clear window, in which it stays under 1 just above the plasmon, is looked for only where the plasmon lies under 5 eV.", "At 633 nm, by axis, ε is 6.5 + 4.5i across c and 11 + 25i along c. Depending on the polarisation, it reflects 25% across c and 53% along c, a contrast of 28 points.", "Between 0.5 and 5 eV, a small sphere of it in water absorbs with its most prominent peak at 1.32 eV, where its cross-section for each volume is 18 μm² per μm³ and ε is −1.6 + 4.8i for the polarisation that absorbs most. By 5 eV that cross-section has risen further, to 175. The sphere's plasmon needs ε₁ near −3.5 and a small ε₂.", "From 0.44 eV to 1.43 eV, ε₁ is negative for one polarisation and positive for another, and that is the widest of several such stretches. But to count as hyperbolic it has to be larger in size than ε₂ in both, and no such range is 0.05 eV wide. Within that stretch it comes nearest at 0.50 eV, where ε is −23 + 21i across c and 8.2 + 8.1i along c."]}, "run_times": {"this_property": ["r²SCAN single point with independent-particle optics (26 atoms, 128 k-points, 337 bands, k·p interpolation between the k-points): 77 s on 16 vCPUs (AMD EPYC)."]}}